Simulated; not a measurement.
{"defect": "a vacancy of O", "passivant": "2 H", "place": "0.5 Å into the amorphous SiO₂ from interface 2, the first interface of SiO₂ with HfO₂", "stack": "Al-doped HfO₂/SiO₂ on Si(001)", "series": ["the passivants of one O vacancy (at O267, a vacancy of O) in a stack of Al-doped HfO₂/SiO₂ on Si(001), by the passivant"], "model": "The clean cell has 290 atoms and is 10.9 × 10.9 Å in the plane. It repeats 16 Å of Si, 6 Å of amorphous SiO₂, 11 Å of amorphous HfO₂ and 5 Å of amorphous SiO₂, with no vacuum. The cell is a periodic stack of 16 Å of Si(001), at its own r²SCAN lattice in the plane, and 11 Å of amorphous HfO₂, of about 9.2 g/cm³, with 6 Å of amorphous SiO₂ between them on each side. Two Al atoms (1.7×10¹⁴ cm⁻²) lie at each interface of the SiO₂ with the HfO₂, as a dipole layer. The channel's two faces have 24 Si–O and 4 Si–H bonds, and 2 Si–Si between their own atoms. The film has just enough oxygen to close every shell. The learned potentials NEP89 and PET-MAD melted the film and cooled it over about 160 ps, with restraints that kept the faces' chosen bonds, the layers and a small dipole, and kept it from crystallising. It was chosen from several such quenches for a clean gap and a weak field in the channel, in r²SCAN. r²SCAN made and undid 24 defects in it, to let it settle, and relaxed its atoms and its period. A real interface has many local structures, and this is only one model.", "method": "Plane-wave PAW DFT in our DFT code, with waves that fade out about a cutoff of 510 eV and end at 561, the one k-point (¼, ¼, ¼) and 0.01 eV of Gaussian smearing. The meta-GGA r²SCAN and the screened hybrid HSE06 each relaxed all the atoms, at a fixed lattice. The learned potential PET-MAD, which knows no charge, relaxed 48 starts of the bare defect and 54 with the passivant, and proposed their forms. Rough neutral single points, and then the relaxed states' orbitals, suggested which charges could be stable with the Fermi level between about -1.6 and 2.7 eV on HSE06's scale below. No charge past ±4 was tried, nor past ±2 in a cell that differs from the clean one only by an O atom or an added H. r²SCAN relaxed the likeliest forms, and any that were built by rule, with the charge +2, +1 or 0 when bare and +2, +1 or 0 with the passivant. In each charge that the bare defect or the passivated one held, it also relaxed any new form among the lowest two that another learned potential found from those forms and 32 or more distortions. For the bare and the passivated defect that search had two rounds, whose starts and forms are counted together, repeats included. The second had more and other distortions, and handed up to twice as many forms to r²SCAN. HSE06 relaxed the lowest of them, and further starts. Each charge's lowest state was then solved again with a free spin and a search for lower electronic states. A charge counts only if it stays at the defect, and its periodic images are removed by this study's own solution of Komsa and Pasquarello's model for layered dielectrics. The single points are only of the charges that HSE06 holds. So small a cell can't show a shallow level. A layer's band edges are calculated apart, in the same functional on a k-mesh, and lined up by the potential at its inner atoms. They are the bulk material's, and lack a thin layer's confinement, though a monolayer's are those of the lone sheet. A crystal's have r²SCAN's shift from spin–orbit coupling, which nothing else has, and a glass's lie in the tails of its bands. No energy has vibrations or temperature.", "known_errors": "Against 10 measured activation energies of H₂'s reaction with dangling bonds and of the H's loss, with zero-point terms, HSE06 was 0.35 eV off on average (16% of their size). That missed our marks, but beat predicting no change between like cases. The others' mean misses were: HISS 0.36 eV (17%), r²SCAN 0.39 eV (18%). At the Si and Ge of a channel, its barriers counted from H₂ in the gas were on average 0.33 eV too low (21%), and its energies to free an H atom 0.48 eV too high (18%). Some of the measured barriers count from H₂ dissolved in the oxide, which could move that first error by 0.1 eV (6%) either way. Those are all in Si, SiGe, SiC or SiO₂, and no other material's, passivant's or step's energy was checked. r²SCAN's anharmonic X–H stretches were on average 2.6% from 12 measured ones, some of them on free surfaces. That failed our check, as it did no better between like cases than predicting no change. Against 10 measured levels of dangling bonds at Si and SiC under SiO₂, HSE06 was 0.58 eV off on average (28% of the gap). That failed our check, as it did no better between like cases than predicting no change. On Si its +1/0 levels were on average 0.31 eV too low (28%), and its 0/−1 levels 0.13 eV too high (12%). On SiC those of a C adatom over a second-layer C, which may not be the measured centre, were 2.01 eV too high (62%). Against 46 measured levels of main-group defects in bulk crystals, placed in the middle of such stacks' channels, HSE06 gave a value for 43, and was 0.13 eV off on average (7% of the gap). That missed our marks, but beat predicting no change between like cases. Against 24 measured levels of transition metals placed likewise, HSE06 was 0.18 eV off on average (13% of the gap). That passed our check. Against 9 measured levels in insulators, which are less surely assigned, HSE06 gave a value for 7, and was 0.54 eV off on average (8% of the insulator's calculated gap), mostly too low. That missed our marks, but beat predicting no change between like cases. Against 36 measured valence offsets at insulators, HSE06 was 0.73 eV off on average (36% of their size), mostly too low. That missed our marks, but beat predicting no change between like cases. HSE06's isotropic hyperfine couplings were a median of 22% from 9 measured ones. That missed our marks, but beat predicting no change between like cases. A 4×4 k-mesh moved r²SCAN's formation energies of seven defects by up to 0.03 eV (about 1%) in a stack on Si that is 12 Å wide, and a Si vacancy's by 0.18 eV (about 5%) in one of 11 Å. The search for forms had one round unless the method says two, and it can miss a lower one, above all in a glass. After one round, a harder search put some charge over 0.1 eV lower in r²SCAN in 18 of 70 random defects, by 0.55 eV on average (19% of those formation energies) and up to 1.3. After two, a third round did so in 8 of 50 others, by 0.47 eV on average (23% of those formation energies) and up to 1.0. A state with fewer than two unpaired electrons had our DFT code's light search for lower electronic states, and its standard one lowered none of 180 such states. In 139 defects, VASP's r²SCAN levels on the same structures differed by 0.02 eV on average (0.8% of the first layer's HSE06 gap). In 73 cases drawn at random, a wider search from another seed found a passivated form over 0.1 eV lower in r²SCAN for 21, by up to 3.44 eV (74% of its binding energy). In 69 cases, VASP's r²SCAN binding energy on the same structures differed by 0.03 eV on average (0.5%).", "notes": ["In HSE06's charge +2 the passivant has left the vacancy's neighbours, and bonds only to O156 and O281. That charge's energies and levels are those of the open vacancy with the passivant beside it.", "The lone interstitial: In HSE06's charge +1 it brings the new bond O286–H291. In HSE06's charge −1 it brings the new bonds Si120–O167, O190–Hf273, Hf197–O267, Al198–O267 and Si236–H291. In HSE06's charge −1 the stack has rebonded well beyond the defect, and an atom over 5 Å away has moved by over 1 Å. Its energy and levels include that rearrangement.", "At a level outside the gap of Si, one of the two charges would in time give its carrier to those bands. It stays at the defect here, since this thin cell's gap is wider or its own atoms hold it.", "Bare: In HSE06 these atoms have left their sites in the clean stack, by up to 1.5 Å: in charge +2 and +1, O258. The energies and levels of such a charge include that rearrangement.", "Bare: In charge +1 the atoms ended in different forms in HSE06 and r²SCAN, so part of their difference is one of structure.", "Bare: In HSE06's charge +2 and +1 the stack has rebonded well beyond the defect, and an atom over 5 Å away has moved by over 1 Å. Its energy and levels include that rearrangement.", "Bare: The defect may have further levels in its own layer's wider gap, since a charge whose orbital lies in the bands of Si can't be kept on it here.", "With the passivant: The defect may have further levels in its own layer's wider gap, since a charge whose orbital lies in the bands of Si can't be kept on it here."], "conventions": "Edges, levels and orbitals count from each functional's own valence edge of Si, where that layer comes nearest to the bare defect, though a lone interstitial inside that layer counts from the edge at its own place. A built-in field makes that edge vary with depth, which moves any energy that changes the charge. A binding energy is what it takes to remove the passivant, and a reaction energy is negative where passivation gives energy off. An energy at an edge or at mid-gap has the Fermi level there in Si, and each defect in its lowest held charge. Atoms keep their numbers in the clean stack, added ones follow those, and z runs across the layers. Each near atom is at its periodic image nearest the defect, so a bond may cross the cell's edge. An IAO charge is an atom's charge in our DFT code's intrinsic atomic orbitals.", "band_edges_eV": {"HSE06": {"Si": {"valence": 0.0, "conduction": 1.13}, "amorphous SiO₂": {"valence": -3.63, "conduction": 3.84}, "amorphous HfO₂": {"valence": -3.37, "conduction": 2.18}}, "HISS": {"Si": {"valence": 0.0, "conduction": 1.41}, "amorphous SiO₂": {"valence": -4.13, "conduction": 4.41}, "amorphous HfO₂": {"valence": -3.79, "conduction": 2.56}}, "TASK": {"Si": {"valence": 0.0, "conduction": 1.0}, "amorphous SiO₂": {"valence": -3.38, "conduction": 5.11}, "amorphous HfO₂": {"valence": -3.12, "conduction": 2.2}}, "r²SCAN": {"Si": {"valence": 0.0}, "amorphous SiO₂": {"valence": -3.08, "conduction": 3.28}, "amorphous HfO₂": {"valence": -2.79, "conduction": 1.66}}, "G₀W₀ from HSE06, in the bulk crystal, on HSE06's scale, with no like correction to the defect's levels": {"known_error": "G₀W₀'s edges aren't shown to be better than the hybrids'. It has no vertex terms or vibrations, its gap of Si is 1.41 eV, or 26% over the 1.12 measured at room temperature, and a start from r²SCAN made seven crystals' gaps 6 to 15% narrower.", "Si": {"valence": -0.55, "conduction": 0.86}}}, "binding_energy_eV": {"against 2 free H atoms": {"with both in charge 0": {"HSE06": 4.69, "HISS": 4.8, "r²SCAN": 4.87}, "at the valence edge": {"HSE06": 4.69, "HISS": 4.8, "r²SCAN": 4.87}, "at mid-gap": {"HSE06": 4.69, "HISS": 4.8, "r²SCAN": 4.87}, "at the conduction edge": {"HSE06": 4.69, "HISS": 4.8, "r²SCAN": 4.87}}, "against 2 separate atoms of interstitial H, as found at one place 2.4 Å into the amorphous SiO₂": {"at the valence edge, where HSE06 gives that the charge +1": {"HSE06": -0.18, "r²SCAN": 0.0}}}, "reaction_energy_at_mid-gap_eV": {"exchanging atoms with H₂ molecules": {"HSE06": -0.16, "HISS": -0.28, "r²SCAN": -0.2}}, "effect on the gap of Si": {"bare, it is neutral across the gap; with the passivant, it is neutral across the gap": ["HSE06", "HISS", "TASK", "r²SCAN"]}, "lowest_held_charges_as_the_Fermi_level_rises_through_that_gap": {"bare": {"HSE06": ["0"], "HISS": ["0"], "TASK": ["0"], "r²SCAN": ["0"]}, "passivated": {"HSE06": ["0"], "HISS": ["0"], "TASK": ["0"], "r²SCAN": ["0"]}}, "charge_transition_levels_eV": {"bare": {"+1/0, which are never the lowest together in HSE06": {"r²SCAN": -2.2}}, "passivated": {"+2/0": {"HSE06": -0.36, "HISS": -0.27, "TASK": -0.8}}}, "agreement_of_the_functionals": {"spread_of_the_binding_energy_at_mid-gap": "0.18 eV, or 4% of HSE06's binding energy", "all_give_the_reaction_with_the_elements_one_sign": true}, "bare_at_mid-gap_in_HSE06": [{"charge": "0", "net_spin_moment_mu_B": 0, "atoms": [{"atom": "Si211", "bonds_angstrom": {"O167": 1.634, "O152": 1.642, "O284": 1.681, "Si120": 2.399}, "bond_angles_degrees": [105.1, 105.6, 109.1, 110.2, 112.7, 113.9], "iao_charge": 1.35, "iao_charge_in_the_clean_stack": 1.82}, {"atom": "Si120", "bonds_angstrom": {"O254": 1.599, "O134": 1.65, "O281": 1.661, "Si211": 2.399}, "bond_angles_degrees": [103.6, 107.3, 109.6, 110.4, 111.9, 113.6], "iao_charge": 1.38, "iao_charge_in_the_clean_stack": 1.8}, {"atom": "O124", "bonds_angstrom": {"Hf151": 2.046, "Hf197": 2.165, "Hf218": 2.204}, "bond_angles_degrees": [112.3, 117.9, 120.5], "iao_charge": -0.81, "iao_charge_in_the_clean_stack": -0.84}, {"atom": "Al198", "bonds_angstrom": {"O254": 1.702, "O139": 1.768, "O140": 1.768, "O174": 1.817}, "bond_angles_degrees": [99.2, 107.8, 108.8, 110.8, 113.0, 116.3], "iao_charge": 1.24, "iao_charge_in_the_clean_stack": 1.23}, {"atom": "Hf151", "bonds_angstrom": {"O225": 2.031, "O124": 2.046, "O119": 2.088, "O285": 2.093, "O175": 2.149, "O281": 2.508}, "iao_charge": 1.62, "iao_charge_in_the_clean_stack": 1.63}, {"atom": "O247", "bonds_angstrom": {"Hf218": 1.999, "Hf204": 2.086, "Hf238": 2.164}, "bond_angles_degrees": [104.0, 106.9, 148.5], "iao_charge": -0.75, "iao_charge_in_the_clean_stack": -0.8}, {"atom": "Hf213", "bonds_angstrom": {"O193": 1.916, "O170": 1.929, "O269": 1.939, "O174": 2.003}, "bond_angles_degrees": [87.3, 97.5, 104.2, 110.8, 117.4, 127.9], "iao_charge": 1.62, "iao_charge_in_the_clean_stack": 1.64}, {"atom": "O254", "bonds_angstrom": {"Si120": 1.599, "Al198": 1.702}, "bond_angles_degrees": [163.9], "iao_charge": -0.95, "iao_charge_in_the_clean_stack": -0.91}], "distances_across_the_defect_angstrom": {"Si211–Si120": 2.4}, "new_bonds_angstrom": {"Si120–Si211": 2.4, "O139–Hf173": 2.69, "Hf151–O281": 2.51, "O152–Hf188": 2.79}, "broken_bonds_angstrom": {"O124–Al198": 2.59, "Hf151–O247": 3.25, "Hf213–O254": 3.7}, "largest_move_of_a_host_atom_angstrom": {"within 5 Å": 1.3, "beyond": 0.52}, "localised_orbitals": [{"eV": -3.2, "spin": "both", "filling": 1.0, "largest_shares": {"Si211": 0.21, "Si120": 0.19, "O281": 0.1, "O254": 0.1}}], "included_correction_for_periodic_images_eV": -0.01}], "passivated_in_HSE06": [{"charge": "+2", "net_spin_moment_mu_B": 0, "atoms": [{"atom": "H291", "bonds_angstrom": {"O156": 0.982}, "iao_charge": 0.38}, {"atom": "H292", "bonds_angstrom": {"O281": 0.98}, "iao_charge": 0.43}, {"atom": "Si211", "bonds_angstrom": {"O167": 1.615, "O152": 1.641, "O284": 1.673, "Si120": 2.372}, "bond_angles_degrees": [103.2, 105.7, 109.7, 111.3, 113.3, 113.7], "iao_charge": 1.38, "iao_charge_in_the_clean_stack": 1.82}, {"atom": "Si120", "bonds_angstrom": {"O254": 1.594, "O134": 1.624, "O281": 1.721, "Si211": 2.372}, "bond_angles_degrees": [99.9, 104.8, 108.2, 108.6, 114.0, 120.0], "iao_charge": 1.39, "iao_charge_in_the_clean_stack": 1.8}, {"atom": "O124", "bonds_angstrom": {"Hf151": 2.027, "Hf197": 2.104, "Hf218": 2.176}, "bond_angles_degrees": [109.9, 110.8, 120.5], "iao_charge": -0.77, "iao_charge_in_the_clean_stack": -0.84}, {"atom": "Al198", "bonds_angstrom": {"O254": 1.735, "O139": 1.745, "O140": 1.782, "O174": 1.846}, "bond_angles_degrees": [105.6, 106.0, 107.4, 107.9, 113.7, 115.7], "iao_charge": 1.26, "iao_charge_in_the_clean_stack": 1.23}, {"atom": "Hf155", "bonds_angstrom": {"O279": 2.075, "O190": 2.093, "O230": 2.106, "O137": 2.146, "O154": 2.2, "O205": 2.357, "O243": 2.363}, "iao_charge": 1.58, "iao_charge_in_the_clean_stack": 1.58}, {"atom": "O258", "bonds_angstrom": {"Hf200": 1.957, "Hf149": 1.977}, "bond_angles_degrees": [146.0]}], "distances_across_the_defect_angstrom": {"Si211–Si120": 2.37}, "new_bonds_angstrom": {"Si120–Si211": 2.37, "O156–H291": 0.98, "O281–H292": 0.98}, "broken_bonds_angstrom": {"O124–Al198": 2.57, "Hf155–O258": 3.09, "Hf213–O254": 3.58}, "largest_move_of_a_host_atom_angstrom": {"within 5 Å": 1.13, "beyond": 0.26}, "included_correction_for_periodic_images_eV": -0.38}, {"charge": "0", "net_spin_moment_mu_B": 0, "atoms": [{"atom": "H291", "bonds_angstrom": {"Si211": 1.458}, "iao_charge": -0.19}, {"atom": "H292", "bonds_angstrom": {"Si120": 1.461}, "iao_charge": -0.19}, {"atom": "Si211", "bonds_angstrom": {"H291": 1.458, "O152": 1.611, "O167": 1.637, "O284": 1.654}, "bond_angles_degrees": [102.9, 105.5, 108.6, 112.6, 113.5, 113.8], "iao_charge": 1.55, "iao_charge_in_the_clean_stack": 1.82}, {"atom": "Si120", "bonds_angstrom": {"H292": 1.461, "O281": 1.601, "O134": 1.606, "O254": 1.669}, "bond_angles_degrees": [103.6, 105.1, 108.3, 109.6, 111.5, 118.1], "iao_charge": 1.54, "iao_charge_in_the_clean_stack": 1.8}, {"atom": "O124", "bonds_angstrom": {"Al198": 1.961, "Hf151": 2.058, "Hf197": 2.119}, "bond_angles_degrees": [97.2, 115.6, 147.2], "iao_charge_in_the_clean_stack": -0.84}, {"atom": "Hf218", "bonds_angstrom": {"O174": 1.97, "O243": 2.039, "O129": 2.063, "O247": 2.069, "O154": 2.078}, "iao_charge": 1.59, "iao_charge_in_the_clean_stack": 1.6}, {"atom": "Hf173", "bonds_angstrom": {"O152": 1.931, "O210": 1.936, "O193": 1.998, "O203": 2.255, "O131": 2.265, "O139": 2.417}, "iao_charge": 1.62, "iao_charge_in_the_clean_stack": 1.64}, {"atom": "O195", "bonds_angstrom": {"Si147": 1.655, "Al239": 1.775, "Hf270": 2.167}, "bond_angles_degrees": [98.4, 105.8, 126.1], "iao_charge": -0.9, "iao_charge_in_the_clean_stack": -0.9}], "distances_across_the_defect_angstrom": {"Si211–Si120": 3.5}, "new_bonds_angstrom": {"Si120–H292": 1.46, "O139–Hf173": 2.42, "Si211–H291": 1.46}, "broken_bonds_angstrom": {"O124–Hf218": 2.91, "Hf173–O195": 3.24}, "largest_move_of_a_host_atom_angstrom": {"within 5 Å": 0.68, "beyond": 0.32}, "included_correction_for_periodic_images_eV": 0.0, "near_atoms_angstrom": {"H291": [-0.06, -0.79], "H292": [-0.13, 0.81], "Si120": [1.28, 1.17, -0.47], "Si211": [-1.66, -0.27], "O281": [2.31, 0.01, -0.09], "O167": [-0.19, -1.59, -1.8], "O284": [-2.34, -1.18, -0.36], "O254": [1.25, 2.28, 0.78], "O134": [1.7, 1.91, -1.83], "O152": [-0.58, -3.12, 0.4], "Al198": [0.07, 2.35, 2.2], "O124": [1.09, 0.92, 3.07], "O140": [-1.33, 1.69, 3.18], "O156": [-1.46, -1.51, 3.21], "O139": [-1.05, 3.54, 1.27], "O259": [-3.15, 1.21, -2.13], "Si147": [-3.65, -1.57, 0.49], "Hf197": [-0.55, -0.03, 4.02], "O215": [-2.14, -0.84, -3.4], "O207": [2.91, -2.87, 0.84], "O119": [1.88, -1.83, 3.3], "Hf151": [2.92, 0.04, 3.38], "O195": [-3.24, -3.01, 1.18], "O174": [1.21, 3.56, 2.94], "Hf173": [-0.7, -4.99, 0.84], "Hf270": [-3.23, -2.37, 3.25], "O203": [0.06, -4.38, 2.88], "O193": [1.27, -5.32, 0.86], "O210": [-1.16, -5.41, -0.99], "Hf218": [1.68, 3.17, 4.82], "O131": [-2.82, 5.23, 1.28], "O154": [0.12, 2.15, 5.74], "O247": [2.99, 1.62, 5.23], "Al239": [-4.2, -4.5, 1.14], "O129": [3.49, 4.15, 4.67], "O243": [0.63, 4.69, 5.69]}}], "hydrogen's_vibrations_in_r²SCAN": {"charge": "0", "stretches_with_only_that_bond's_atoms_moving_per_cm": [{"bond": "Si120–H292", "length_angstrom": 1.462, "with_H": {"harmonic": 2317, "anharmonic_fundamental": 2249}, "with_D": {"harmonic": 1667, "anharmonic_fundamental": 1631}}], "harmonic_modes_of_its_H_with_all_other_atoms_held_per_cm": [787, 839, 849, 1046, 2278, 2305], "their_zero_point_energy_eV": {"H": 0.502, "D": 0.355}}, "higher_forms_with_the_passivant": {"charge +2": {"HSE06": [{"eV_higher": 0.13, "net_spin_moment_mu_B": 0, "new_bonds_angstrom": {"Si120–Si211": 2.39, "O156–H291": 0.98, "O281–H292": 0.97}, "broken_bonds_angstrom": {"O124–Al198": 2.67, "Hf155–O258": 3.19, "Hf213–O254": 3.69}}], "r²SCAN": [{"eV_higher": 0.09, "net_spin_moment_mu_B": 0, "new_bonds_angstrom": {"Si120–Si211": 2.39, "O124–Hf218": 2.16, "O154–Hf197": 2.49, "O156–H291": 0.98, "O281–H292": 0.97}, "broken_bonds_angstrom": {"O124–Al198": 2.73, "Hf151–O281": 3.36, "Hf155–O258": 3.28, "Hf213–O254": 3.72}}, {"eV_higher": 0.12, "net_spin_moment_mu_B": 0, "new_bonds_angstrom": {"Si120–Si211": 2.41, "O124–Hf218": 2.14, "O139–Hf173": 2.7, "O152–Hf188": 2.6, "O154–Hf197": 2.48, "O156–H292": 0.98, "O190–Hf200": 2.44, "Al198–O258": 1.87, "O254–H291": 0.97}, "broken_bonds_angstrom": {"O124–Al198": 3.04, "Hf155–O258": 3.59, "Al198–O254": 2.3, "Hf213–O254": 3.89}}]}, "charge 0": {"HSE06": [{"eV_higher": 0.18, "net_spin_moment_mu_B": 0, "new_bonds_angstrom": {"Si120–H292": 1.48, "Si211–H291": 1.46}}], "r²SCAN": [{"eV_higher": 0.15, "net_spin_moment_mu_B": 0, "new_bonds_angstrom": {"Si120–H292": 1.48, "Hf151–O247": 2.41, "Si211–H291": 1.46}, "broken_bonds_angstrom": {"Hf151–O281": 3.34}}, {"eV_higher": 1.93, "net_spin_moment_mu_B": 0, "new_bonds_angstrom": {"Si120–Hf213": 2.78, "O124–Hf218": 2.16, "O134–H292": 0.97, "O139–Hf173": 2.46, "O154–Hf197": 2.54, "Si211–H291": 1.45}, "broken_bonds_angstrom": {"O124–Al198": 2.83, "Hf155–O258": 3.34, "Hf213–O254": 3.51}}]}}, "charges_tried_and_not_held_with_the_passivant": {"HSE06": {"+1": "the charge or a change of bonds went elsewhere in the stack"}, "r²SCAN": {"+1": "the charge or a change of bonds went elsewhere in the stack"}}, "run_times": ["r²SCAN relaxation in our DFT code (290 atoms): 184 s on 16 vCPUs (AMD EPYC).", "search of the defect's forms with the learned potential PET-MAD, 6 runs (289 to 291 atoms): 330 to 841 s each on 16 vCPUs (AMD EPYC, Intel Xeon).", "r²SCAN single point with a search for lower states in our DFT code (290 atoms): 177 s on 32 vCPUs (AMD EPYC).", "r²SCAN rough single points on the proposed forms in our DFT code, 14 runs (289 to 291 atoms): 54 to 560 s each on 16 vCPUs (AMD EPYC 9755, Intel Xeon 6975P-C, Intel Xeon Platinum 8259CL).", "r²SCAN relaxation in our DFT code, 51 runs (289 to 291 atoms): 15 to 39 s each on one H100.", "relaxations with a learned potential, and not DFT, 12 runs (289 to 291 atoms): 6 to 19 s each on one shared H100.", "r²SCAN single point with a search for lower states in our DFT code, 7 runs (289 to 291 atoms): 19 to 27 s each on one H100.", "HSE06 relaxation in our DFT code (290 atoms): 755 s on 32 vCPUs (AMD EPYC).", "HSE06 single point with a search for lower states in our DFT code (290 atoms): 77 s on one H200.", "HSE06 relaxation in our DFT code, 11 runs (289 to 291 atoms): 31 to 147 s each on one H100.", "HSE06 single point with a search for lower states in our DFT code, 8 runs (289 to 291 atoms): 69 to 91 s each on one H100.", "HISS single point with a search for lower states in our DFT code, 5 runs (289 to 291 atoms): 79 to 96 s each on one H100.", "HISS single point with a search for lower states in our DFT code (290 atoms): 97 s on one H200.", "TASK single point with a search for lower states in our DFT code, 5 runs (289 to 291 atoms): 21 to 22 s each on one H100.", "TASK single point with a search for lower states in our DFT code (290 atoms): 187 s on 32 vCPUs (AMD EPYC).", "r²SCAN displacements of hydrogen in our DFT code (291 atoms): 1,779 s on 16 vCPUs (AMD EPYC 9755)."]}